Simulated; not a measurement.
{"formula": "Ce3CdAlS7", "space_group": "P6_3", "property": "a calculation that gave no result", "of": {"calculation": "a fit to the energies of spin orders", "settings": {"transition": "Curie"}}, "method": {"name": "a fit to the energies of spin orders, for the crystal as relaxed in r²SCAN", "program": "The DFT code for the ground state"}, "notes": ["The remaining notes are on the crystal's structure and ground state.", "r²SCAN leaves the 4f electron of trivalent Ce at the Fermi level, which can make an insulator a metal. A partly filled 4f shell has several states in r²SCAN, and a calculation can end in one that is up to 0.1 eV per atom above the lowest.", "r²SCAN can choose the wrong magnetic order, or give one to a crystal that really has none."], "caution": "The crystal's structure or ground state is in some doubt; see the notes after the results.", "structure": {"cell": {"a": 10.148, "c": 6.204}, "sites": [["Ce", "6c", 0.142, 0.3783, 0], ["Cd", "2a", 0, 0, 0.2911], ["Al", "2b", "1/3", "2/3", 0.421], ["S", "2b", "1/3", "2/3", 0.782], ["S", "6c", 0.0985, 0.2502, 0.556], ["S", "6c", 0.1018, 0.5809, 0.2712]], "relaxed_in": "r²SCAN", "starting_structure": "a calculated one from the Materials Project"}, "ground_state": {"method": "r²SCAN", "program": "dft", "energy_above_hull_meV_per_atom": 20, "magnetic_order": "ferromagnetic", "kind_of_order_is_decided_in_this_method": false}, "notes_on_the_results": {"notes": ["The calculation in r²SCAN gave no ordering temperature. The couplings were to be fitted to the energies of collinear orders. 14 runs were made, in cells of up to 48 atoms, of which 6 are left out, for moments that changed their sizes or directions. The k-meshes have 24 to 45 points. That leaves too few to fix the couplings, so there are no values. Spins that turn over or change size with their order don't follow a Heisenberg model.", "The remaining notes are on the crystal's structure and ground state.", "The magnetic order is undecided, since the runs disagree on how the lowest states rank.", "Beside the open 4f shell of trivalent Ce, the gap in r²SCAN usually opens at the 4f levels, and one of this size was typically a third of HSE06's in our tests."]}, "run_times": {"this_calculation": ["r²SCAN single point, 8 runs (spin-polarised): from 2.7 min (24 atoms, 45 k-points) to 57 min (48 atoms, 24 k-points) on 16 vCPUs (AMD EPYC), summing to 4.2 h.", "r²SCAN single point, 6 runs (48 atoms, spin-polarised): from 60 min (24 k-points) to 2.0 h (3×3×3 k-mesh) on 32 vCPUs, summing to 9.3 h.", "r²SCAN single point, with its SCF unconverged, 6 runs (48 atoms, spin-polarised): from 18 min (24 k-points) to 23 min (3×3×3 k-mesh) on 16 vCPUs (AMD EPYC), summing to 2.1 h.", "Together these used 399 vCPU-hours."]}}